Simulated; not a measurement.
{"formula": "Si2ON2", "space_group": "Cmc2_1", "property": "a dopant's or impurity's charge states, levels and formation energy", "of": {"defect": "Al on Si's site"}, "series": ["Guests on Si's site in Si2ON2 (Cmc2_1)", "Al on Si's site in different crystals"], "results": {"r²SCAN": {"method": {"name": "r²SCAN supercell at one k-point, searched from several starting structures in PBEsol, corrected for its size, and set against HSE06's band edges, with the energies of the states that are stable or nearly so from a larger supercell of 160 atoms", "program": "VASP 6.6.1 for the supercells and the alignment of the band edges, and our DFT code for the host's permittivities, gap in HSE06 and competing phases, with our own scripts for the search, the relaxations and the size correction", "known_error": "As it's run here, 23 levels of single acceptors were 0.20 eV from measured ones on average, or 48% of their mean depth, and mostly too deep. It gave no value for 1 more, which may be the harder ones. The tests of the method as it's run here weren't blind: the calculation, and our rules for which values count, were refined after results on those cases had been seen, though nothing was fitted to them. With earlier builds and no larger supercell, a blind test missed our pass mark on 15 acceptors, whose depths were 0.20 eV from measured ones on average (75% of the mean depth), and mostly too large. Localised holes have come out as much as 0.8 eV too deep, which for Zn in Ga₂O₃ was 108% of the measured depth. Formation energies were checked only for 8 interstitial 3d metals in Si, and were 0.43 eV (16%) from measured ones on average, and mostly too low.", "formation_energies": "They are VASP's, all raised by 0.02 eV, which is our DFT code's difference from it on single points at a charge of −1, each with its own elements. That is because VASP's PAW files here are lighter."}, "values": {"host_band_gap_in_HSE06_eV": 6.62, "stable_charges": [0, -1], "further_charges_may_be_stable": true, "transition_levels": [{"charges": "0/-1", "rests_on": "the carrier's orbital in the distorted cell without it, which avoids self-interaction", "above_valence_band_eV": 1.42, "below_conduction_band_eV": 5.19, "kind": "hole localised at the defect"}], "formation_energy_with_fermi_level_at_valence_band_top_eV": {"0": 2.46, "-1": 3.89}, "formation_energy_with_fermi_level_in_mid_gap_eV": 0.58, "growth_for_these_energies": {"favours_the_defect": "most", "chemical_potentials_from_elements_at_0_K_eV": {"Al": -2.48, "Si": -1.6}, "in_equilibrium_with": ["N₂ gas at 1000 K and 1 bar", "solid Si₃N₄ from the Materials Project", "solid Al₂O₃ from the Materials Project"]}, "unpaired_electrons": {"0": 1, "-1": 0}, "capture_of_a_carrier": {"charge_before": 0, "captures": "electron", "zero_phonon_line_eV": 5.19, "relaxation_energy_eV": 0.99, "mean_phonon_energy_meV": 95, "huang_rhys_factor": 10.4, "classical_barrier_to_nonradiative_capture_eV": 4.44, "emission_peak_if_radiative_eV": 4.2, "emission_width_at_300_K_eV": 0.74}}, "bader_charges": {"method": "Bader's partition of r²SCAN's density in our DFT code, on VASP's structures and spins, in units of e. They are usually much smaller than formal charges.", "by_the_cell's_charge": {"−1": {"guest": 2.55, "atom_that_it_replaces": 3.26, "nearest_neighbours": [{"element": "O", "count": 1, "mean_charge": -1.7, "in_the_perfect_crystal": -1.7}, {"element": "N", "count": 3, "mean_charge": -2.42, "in_the_perfect_crystal": -2.41}]}}}, "second_code": {"method": "Our DFT code repeated the stable states in r²SCAN as single points on VASP's structures and spins, with its own PAW files and its own energies of the elements. It then searched each for a lower electronic state, with the spin free and the atoms held. The structures, the band edges, any change in a larger supercell and any hydrogen-like estimate are taken from the first calculation, so those aren't checked. For a localised carrier only the closed shell at its structure was repeated, since its energy is taken from that.", "levels_above_valence_band": {"(0/−1)": {"VASP_eV": 1.42, "dft_eV": 1.41, "difference_as_percent_of_the_gap": -0.2}}, "formation_energy_from_the_elements_in_mid_gap": {"VASP_eV": -0.31, "dft_eV": -0.29, "difference_as_percent": 5.5}, "search_by_charge": {"−1": "It found no state more than 0.05 eV lower."}}}, "HSE06": {"method": {"name": "HSE06 supercell at one k-point, with the atoms relaxed from where r²SCAN left them after a search in PBEsol, and corrected for its size, with r²SCAN's changes of energy in a larger supercell of 160 atoms", "program": "Our DFT code, after the semilocal runs in VASP 6.6.1, with our own scripts for the search, the relaxations and the size correction", "known_error": "As it's run here, 22 levels of single acceptors were 0.12 eV from measured ones on average, or 29% of their mean depth. It gave no value for 2 more, which may be the harder ones. The tests of the method as it's run here weren't blind: the calculation, and our rules for which values count, were refined after results on those cases had been seen, though nothing was fitted to them. It usually binds a localised hole less deeply than the study in r²SCAN does."}, "values": {"host_band_gap_eV": 6.6, "stable_charges": [1, 0, -1], "further_charges_may_be_stable": true, "transition_levels": [{"charges": "+1/0", "above_valence_band_eV": 0.06, "below_conduction_band_eV": 6.54}, {"charges": "0/-1", "above_valence_band_eV": 0.74, "below_conduction_band_eV": 5.86}], "capture_of_a_carrier": {"charge_before": 0, "captures": "electron", "zero_phonon_line_eV": 5.86, "relaxation_energy_eV": 1.07, "mean_phonon_energy_meV": 95, "huang_rhys_factor": 11.3, "classical_barrier_to_nonradiative_capture_eV": 5.33, "emission_peak_if_radiative_eV": 4.79, "emission_width_at_300_K_eV": 0.77}}}, "DD-RSH-CAM": {"method": {"name": "DD-RSH-CAM supercell at one k-point, with the atoms relaxed from where r²SCAN left them after a search in PBEsol, and corrected for its size, with r²SCAN's changes of energy in a larger supercell of 160 atoms", "program": "Our DFT code, after the semilocal runs in VASP 6.6.1, with our own scripts for the search, the relaxations and the size correction", "known_error": "As it's run here, 20 levels of single acceptors were 0.53 eV from measured ones on average, or 122% of their mean depth, and mostly too deep. We count that as a miss. It gave no value for 4 more, which may be the harder ones. The tests of the method as it's run here weren't blind: the calculation, and our rules for which values count, were refined after results on those cases had been seen, though nothing was fitted to them. Localised holes have come out over 1 eV too deep, which for Li in MgO is over 150% of the measured depth."}, "values": {"host_band_gap_eV": 8.13, "stable_charges": [1, 0, -1], "further_charges_may_be_stable": true, "transition_levels": [{"charges": "+1/0", "above_valence_band_eV": 1.09, "below_conduction_band_eV": 7.04}, {"charges": "0/-1", "above_valence_band_eV": 1.83, "below_conduction_band_eV": 6.3}], "capture_of_a_carrier": {"charge_before": 0, "captures": "electron", "zero_phonon_line_eV": 6.3, "relaxation_energy_eV": 1.28, "mean_phonon_energy_meV": 97, "huang_rhys_factor": 13.2, "classical_barrier_to_nonradiative_capture_eV": 4.95, "emission_peak_if_radiative_eV": 5.02, "emission_width_at_300_K_eV": 0.85}}}}, "agreement": "The functionals r²SCAN, HSE06 and DD-RSH-CAM agree that this defect can turn negative (an acceptor level), but not on whether it can also turn positive (a donor level): in r²SCAN it is stable at a charge of 0 and −1; in HSE06 and DD-RSH-CAM at +1, 0 and −1. A level counts here however deep it is, and needn't dope the crystal. Further charges may be stable in each. Of the levels that can be compared, (0/−1) differs most: r²SCAN, HSE06 and DD-RSH-CAM put it 21%, 11% and 23% of the way up their gaps, and differ by 12% of the gap. These results aren't independent: the hybrids start from r²SCAN's structures and spins, or from each other's, and try no other charge, and r²SCAN takes HSE06's band edges.", "formation_energy_from_the_elements_in_mid_gap": {"about": "The guest comes from its element at 0 K, and any atom that it replaces returns to its own, so no compound limits their chemical potentials. The Fermi level is in the middle of HSE06's gap, and each method has its own lowest charge there. The elements have r²SCAN's structures and magnetic orders in each method, but for weak moments and moves worth under 0.05 eV, and any change that r²SCAN found in a larger supercell is added in each. Unless it's noted otherwise, the r²SCAN and rev-vdW-DF2 values are VASP's, shifted by our DFT code's difference from it on single points in r²SCAN. The HSE06 value comes from the same code and supercells as its levels, with no dispersion forces. The rev-vdW-DF2 value comes from single points in VASP on r²SCAN's structures and spins, at each charge within 0.5 eV of the lowest in r²SCAN. HSE06's and rev-vdW-DF2's formation energies haven't been checked against measurements.", "r²SCAN": {"program": "VASP, shifted towards our DFT code", "charge": -1, "energy_eV": -0.29}, "HSE06": {"program": "our DFT code", "charge": -1, "energy_eV": -0.23, "by_charge_with_fermi_level_at_valence_band_top_eV": {"+1": 2.27, "0": 2.33, "−1": 3.07}}, "rev-vdW-DF2": {"program": "VASP, shifted towards our DFT code", "charge": -1, "energy_eV": -0.37}, "agreement": {"on_the_sign": "they agree", "spread_eV": 0.14, "spread_as_percent_of_the_mean_size": 47}}, "explaining_quantities": {"about": "These are for the first supercell, and the charges that came out stable, except those whose energy is only an estimate. Each functional relaxes from the last one's structure, and stops once it's predicted to gain under 8 meV more (16 in r²SCAN, after its first step), so distances may be a few hundredths of an Å off its own minimum, or still the last one's. One k-point can split bonds that should be equal, by as much as 6% for a soft centre in a narrow gap, and so a splitting of that size doesn't show a real distortion. A guest's move off its site may be false too. Orbitals are Kohn–Sham ones at the supercell's one k-point, which misses the band edges, and count from that functional's own valence-band top with no correction for the cell's charge, so they aren't transition levels. The nearest atoms needn't all be bonded.", "host_band_edges_on_r²SCAN's_structure_with_the_mean_potentials_aligned": {"r²SCAN": {"valence_band_top_eV": 0.0, "conduction_band_bottom_eV": 5.63}, "HSE06": {"valence_band_top_eV": -0.72, "conduction_band_bottom_eV": 5.9}}, "host_static_permittivity_in_r²SCAN_principal_values": [5.4, 6.1, 6.5], "r²SCAN": {"moments_and_shares": "within VASP's atomic spheres", "nearest_atoms_of_the_replaced_atom_Å": {"O": [1.62], "N": [1.72, 1.72, 1.73]}, "by_charge": {"0": {"nearest_atoms_Å": {"O": [1.69], "N": [1.8, 1.8, 1.92]}, "guest_off_its_site_Å": 0.14, "largest_move_of_a_host_atom_Å": 0.17, "percent_of_the_trapped_carrier_on_the_guest": 0}, "-1": {"no_atom_moved_in_this_functional": true, "nearest_atoms_Å": {"O": [1.71], "N": [1.82, 1.82, 1.83]}, "guest_off_its_site_Å": 0.07, "largest_move_of_a_host_atom_Å": 0.2, "the_cell's_moment_μB": 0, "highest_filled_orbital": {"eV": 0.14, "percent_on_the_guest": 0}, "lowest_empty_orbital": {"eV": 6.2, "percent_on_the_guest": 0}}}}, "HSE06": {"moments_and_shares": "Hirshfeld's and Voronoi's, in our DFT code", "nearest_atoms_of_the_replaced_atom_Å": {"O": [1.62], "N": [1.72, 1.72, 1.73]}, "by_charge": {"+1": {"nearest_atoms_Å": {"O": [1.67], "N": [1.79, 1.87, 1.9]}, "guest_off_its_site_Å": 0.15, "largest_move_of_a_host_atom_Å": 0.17, "the_cell's_moment_μB": 2, "moment_on_the_guest_μB": 0.05, "highest_filled_orbital": {"eV": -0.18, "percent_on_the_guest": 0}, "lowest_empty_orbital": {"eV": 0.9, "percent_on_the_guest": 2}}, "0": {"nearest_atoms_Å": {"O": [1.69], "N": [1.8, 1.8, 1.93]}, "guest_off_its_site_Å": 0.15, "largest_move_of_a_host_atom_Å": 0.17, "the_cell's_moment_μB": 1, "moment_on_the_guest_μB": 0.02, "highest_filled_orbital": {"eV": -0.08, "percent_on_the_guest": 1}, "lowest_empty_orbital": {"eV": 1.25, "percent_on_the_guest": 2}}, "-1": {"nearest_atoms_Å": {"O": [1.72], "N": [1.82, 1.83, 1.84]}, "guest_off_its_site_Å": 0.06, "largest_move_of_a_host_atom_Å": 0.19, "the_cell's_moment_μB": 0, "highest_filled_orbital": {"eV": 0.12, "percent_on_the_guest": 1}, "lowest_empty_orbital": {"eV": 7.16, "percent_on_the_guest": 0}}}}, "DD-RSH-CAM": {"moments_and_shares": "Hirshfeld's and Voronoi's, in our DFT code", "nearest_atoms_of_the_replaced_atom_Å": {"O": [1.61], "N": [1.72, 1.72, 1.73]}, "by_charge": {"+1": {"nearest_atoms_Å": {"O": [1.65], "N": [1.77, 1.89, 1.91]}, "guest_off_its_site_Å": 0.16, "largest_move_of_a_host_atom_Å": 0.16, "the_cell's_moment_μB": 2, "moment_on_the_guest_μB": 0.06, "highest_filled_orbital": {"eV": -0.21, "percent_on_the_guest": 0}, "lowest_empty_orbital": {"eV": 3.11, "percent_on_the_guest": 3}}, "0": {"nearest_atoms_Å": {"O": [1.68], "N": [1.79, 1.8, 1.94]}, "guest_off_its_site_Å": 0.17, "largest_move_of_a_host_atom_Å": 0.17, "the_cell's_moment_μB": 1, "moment_on_the_guest_μB": 0.02, "highest_filled_orbital": {"eV": -0.08, "percent_on_the_guest": 1}, "lowest_empty_orbital": {"eV": 3.51, "percent_on_the_guest": 2}}, "-1": {"nearest_atoms_Å": {"O": [1.71], "N": [1.82, 1.82, 1.84]}, "guest_off_its_site_Å": 0.06, "largest_move_of_a_host_atom_Å": 0.19, "the_cell's_moment_μB": 0, "highest_filled_orbital": {"eV": 0.13, "percent_on_the_guest": 1}, "lowest_empty_orbital": {"eV": 8.72, "percent_on_the_guest": 0}}}}}, "structure": {"host": {"relaxed_in": "r²SCAN", "relaxed_by": "our DFT code", "cell": {"a": 8.885, "b": 5.501, "c": 4.856}, "sites": [["Si", "8b", 0.1768, 0.1507, 0], ["O", "4a", 0, 0.2111, 0.0515], ["N", "8b", 0.2182, 0.1241, 0.6551]], "starting_structure": "a measured one from the Crystallography Open Database"}, "defect_in_r²SCAN": {"supercell_vectors_Å": [[8.885, -5.501, 0.0], [-8.885, -5.501, 0.0], [0.0, -5.501, -9.712]], "the_16_nearest_atoms_from_the_guest_by_charge_Å": {"0": [["O", -1.63, 0.25, 0.4], ["N", 1.1, 1.16, 0.83], ["N", 0.42, -0.26, -1.74], ["N", 0.47, -1.67, 0.83], ["Si", 1.37, 0.97, -2.41], ["Si", 1.39, 2.64, 0.04], ["Si", 0.06, -1.75, -2.41], ["Si", 1.4, 1.01, 2.48], ["Si", 0.07, -1.77, 2.53], ["N", 0.99, 2.48, -1.64], ["Si", -3.14, -0.09, 0.06], ["Si", 1.38, -2.92, 0.01], ["N", 0.47, -0.26, 3.22], ["O", -1.51, -2.1, -2.13], ["N", 0.96, -3.02, -1.64], ["O", -1.5, -2.1, 2.64]], "-1": [["O", -1.63, 0.43, 0.32], ["N", 0.4, -0.18, -1.77], ["N", 1.1, 1.23, 0.78], ["N", 0.36, -1.63, 0.77], ["Si", 0.05, -1.7, 2.42], ["Si", 0.05, -1.69, -2.44], ["Si", 1.34, 1.04, -2.44], ["Si", 1.38, 1.06, 2.42], ["Si", 1.38, 2.71, 0.01], ["Si", 1.31, -2.79, 0.01], ["Si", -3.12, 0.0, 0.03], ["N", 0.99, 2.56, -1.67], ["N", 0.45, -0.19, 3.18], ["O", -1.52, -2.04, -2.2], ["N", 0.96, -2.95, -1.68], ["O", -1.53, -1.99, 2.74]]}}}, "notes": {"on all the methods": ["Charges from +1 to −1 were calculated, in a supercell of 80 atoms whose images lie 10.4 Å apart. There, at one mean-value k-point, away from Γ, VASP relaxed 22 defect structures with PBEsol, and then, with r²SCAN, the best at each charge that the defect held. A relaxation stops, often at its first step in the second functional, once it is predicted to gain under 4 meV more in the first or 8 meV in the second (16 after its first step), and that gain is counted. One that runs out of steps may have up to 50 meV left. The size correction (after Kumagai and Oba) uses a static permittivity of 5.4 to 6.5 by axis. Of the structures in PBEsol, 4 began from random distortions, at a charge of −1. Where PBEsol left other forms near the best there, the lowest few were relaxed in r²SCAN too. That stage found no clearly lower state that is counted.", "Only the nearest neighbours are listed, so longer bonds may be left out.", "Every value leaves out spin–orbit coupling, which in r²SCAN hardly changes the host's gap.", "The host was relaxed with its symmetry kept. On a coarser k-mesh that both codes took, VASP's gap with the supercell's PAW files differs from our DFT code's in HSE06 by +0.005 eV (+0.1%), and in DD-RSH-CAM by +0.015 eV (+0.2%).", "DD-RSH-CAM's share of exact exchange comes from the electronic permittivity in r²SCAN, and wasn't made self-consistent. Fitted to the screening in the random-phase approximation on r²SCAN's bands, its inverse range is 1.41 Å⁻¹.", "The search can still miss a lower structure. In 91 settled defects of a random sample, twelve further random starting structures at each charge that they held lowered the least energy at some Fermi level by over 0.1 eV in 11, in r²SCAN's first supercell. The median of those falls was 0.4 eV (17% of the gap), and the largest 1.9 eV. Counting unstable charges too, 27 of 424 states fell by over 0.1 eV. This record's values include no such further random structures.", "To scale any error here, 0.1 eV is 1.5% of this crystal's gap in HSE06. The tests and other runs of ours that the methods' notes cite mostly used earlier builds of the programs."], "on r²SCAN": ["Aligned by the mean electrostatic potential, HSE06's valence-band top lies 0.72 eV below r²SCAN's, and its conduction-band bottom 0.27 eV above r²SCAN's, whose gap is 5.63 eV with the supercell's settings. Unless it is said below, a deep level stays put while those edges move, so its depth changes by that edge's shift.", "With r²SCAN, VASP also relaxed the states that are stable or nearly so in a larger supercell, of 160 atoms whose images lie 13.2 Å apart, and corrected them likewise. That changed their energies by −0.01 eV at 0 with the hole trapped and −0.05 eV at −1. The results include those changes, while the structures and the relaxation that follows a capture are the first cell's. Any other charge takes the change of the nearest one that was repeated without a trapped carrier. Counting from the valence-band top, the first cell alone gave (0/−1) at 1.46 eV.", "At the level (0/−1) the hole is localised on a single N (one with 1 Al and 2 Si neighbours). Its energy is taken from the orbital that it empties, in the distorted cell with that orbital filled, since r²SCAN would spread it out, and moves with the valence-band top from r²SCAN to HSE06. It isn't known whether the defect can turn positive, since no starting structure put a second hole into the first one's distortion.", "At a charge of −1, it has 1 O at 1.71 Å and 3 N at 1.83 Å, where Si had 1 O at 1.62 Å and 3 N at 1.72 Å. At a charge of 0 the defect has the localised hole. 73% of its orbital is on one N. The N's 2 bonds to Si, of 1.68 Å, lengthen by 0.08 Å, and its bond to Al, of 1.83 Å, lengthens by 0.08 Å.", "At a charge of 0 the defect can capture an electron from the conduction-band bottom, which frees 5.19 eV. The atoms then move, by 1.3 amu^½ Å in mass-weighted distance, and give 0.99 eV to phonons, so the emission peaks at 4.20 eV. Of that relaxation, 0.29 eV is the correction for the cell's size, mostly for the ions' polarisation beyond it. The motion and its forces are only those within the cell. By the forces that set off that motion, the phonons' mean energy is 95 meV, and so the Huang–Rhys factor is 10. That makes the band 0.72 eV wide at half its height in the cold, and 0.74 eV at 300 K. The two states' parabolas cross 4.4 eV up, which is the classical barrier to capture without light. Any error in HSE06's gap passes into these energies. Stiff modes rule the phonons' mean energy, so the Huang–Rhys factor is a lower bound. The electron is taken from its band's edge, though by this method it first traps itself in this crystal, by perhaps 0.17 eV, which would lower the zero-phonon line by as much. In our tests of an earlier version of this method in GaN, emission peaks were 0.15 to 0.9 eV too low, or 4 to 26% of its gap.", "By this method a hole also traps itself in the perfect crystal, by 0.26 eV, so no more than the rest of its depth binds it to the defect.", "N₂ and O₂ are taken as no richer than at 1000 K and 1 bar, and all else is at 0 K. With the Fermi level less than 2.73 eV below the conduction-band bottom its energy is below zero, so it would form until it had pushed the Fermi level back.", "HSE06 often makes so wide a gap too narrow, by a few tenths of an eV or, in the widest, by over 2 eV, so levels may lie further from one edge or both than is given, and one just inside the true gap may be missed. The edges' error also passes into the formation energies of charged states, and of those with a shallow or localised carrier.", "The chemical potentials rest on energies at 0 K in r²SCAN, by our DFT code, of the elements, the host and any competing phases, each relaxed within its symmetry and searched for lower magnetic states in small cells. Those phases were picked from lists of known and predicted crystals by earlier calculations and learned potentials' estimates, so one may have been missed. Unmeasured cells that seem to be only the host with a little of the guest weren't counted."], "on HSE06": ["Our DFT code then relaxed the perfect cell and four of the defect's structures in HSE06, on the same lattice. The perfect cell's atoms hardly moved. The valence-band top and the gap of 6.60 eV are HSE06's by our DFT code for the crystal's own cell, whose atoms were relaxed likewise, but on a k-mesh and with its symmetry kept. That narrowed the gap by 0.02 eV.", "At each structure's end our DFT code searched for a lower electronic state, with the net spin free. The atoms were held in that search, so it can miss a state that is lower only once they have moved. For the states that count it found none more than 0.03 eV lower.", "With r²SCAN, VASP also relaxed the states that are stable or nearly so in a larger supercell, of 160 atoms whose images lie 13.2 Å apart, and corrected them likewise. That changed their energies by −0.01 eV at 0 and −0.05 eV at −1. HSE06 wasn't run in that cell, and its energies at those charges are given the same changes. Any other charge takes the change of the nearest one that was repeated without a trapped carrier. Where its own hole is spread and not trapped, that state takes the change of the one without it.", "As the Fermi level rises through the gap, the defect's charge goes from +1 to 0, then −1. (+1/0) lies 0.06 eV above the valence-band top and 6.54 eV below the conduction-band bottom. (0/−1) lies 0.74 eV above the valence-band top and 5.86 eV below the conduction-band bottom.", "Counting from the valence-band top, the study from r²SCAN's energies, in HSE06's gap of 6.62 eV on r²SCAN's structure, has (0/−1) at 1.42 eV. That study's energy at a charge of 0 isn't plain r²SCAN's, whose self-interaction tends to spread a carrier. The trapped hole's energy is taken from its orbital, as calculated in the same structure without that carrier.", "At a charge of −1, it has 1 O at 1.72 Å and 3 N at 1.83 Å, where Si had 1 O at 1.62 Å and 3 N at 1.72 Å. At a charge of 0, with one unpaired electron and 68% of the atoms' spin on one N, it has 1 O at 1.69 Å and 3 N at 1.80 to 1.93 Å, where Si had 1 O at 1.62 Å and 3 N at 1.72 Å. At a charge of +1, with two unpaired electrons and 66% of the atoms' spin on two N, it has 1 O at 1.67 Å and 3 N at 1.79 to 1.90 Å, where Si had 1 O at 1.62 Å and 3 N at 1.72 Å.", "The defect's own relaxation in HSE06 gained 0.38 eV at +1, 0.01 eV at 0 and 0.01 eV at −1. With self-interaction taken out, the study in r²SCAN traps a hole 1.42 eV from the valence-band top, at a charge of 0. Methods can differ by half an eV or more on such a carrier, even on one structure.", "At a charge of 0 the defect can capture an electron from the conduction-band bottom, which frees 5.86 eV. The atoms then move, by 1.3 amu^½ Å in mass-weighted distance, and give 1.07 eV to phonons, so the emission peaks at 4.79 eV. Of that relaxation, 0.30 eV is the correction for the cell's size, mostly for the ions' polarisation beyond it. The motion and its forces are only those within the cell. By the forces that set off that motion, the phonons' mean energy is 95 meV, and so the Huang–Rhys factor is 11. That makes the band 0.75 eV wide at half its height in the cold, and 0.77 eV at 300 K. The two states' parabolas cross 5.3 eV up, which is the classical barrier to capture without light. Any error in HSE06's gap passes into these energies. Stiff modes rule the phonons' mean energy, so the Huang–Rhys factor is a lower bound. This hybrid's light, as it's calculated here, wasn't checked against measurement.", "No starting structure put a second hole into the first one's distortion, so a state with two may lie lower than any here, which would deepen its level or add one.", "The level (+1/0) lies so near the valence-band top that the charge +1 may not be stable. HSE06 often makes so wide a gap too narrow, by a few tenths of an eV or, in the widest, by over 2 eV, so levels may lie further from one edge or both than is given, and one just inside the true gap may be missed.", "The search can miss holes that are trapped on separate anions, and the hybrid was given a further start for them only where its notes say so, on one choice of atoms. So a state with several holes may lie lower than any here, by some tenths of an eV or more, which would move or add levels on the valence band's side."], "on DD-RSH-CAM": ["Our DFT code then relaxed the perfect cell and four of the defect's structures in DD-RSH-CAM, on the same lattice. The perfect cell's atoms moved by up to 0.09 Å, which gained 0.27 eV, and the defect's structures were given the same moves beforehand. The valence-band top and the gap of 8.13 eV are DD-RSH-CAM's by our DFT code for the crystal's own cell, whose atoms were relaxed likewise, but on a k-mesh and with its symmetry kept. That narrowed the gap by 0.09 eV. DD-RSH-CAM's share of exact exchange falls from 100% at short range to 31% at long range, which is the inverse of the crystal's electronic permittivity, and is half way between at 0.3 Å.", "At each structure's end our DFT code searched for a lower electronic state, with the net spin free. The atoms were held in that search, so it can miss a state that is lower only once they have moved. For the states that count it found none more than 0.03 eV lower.", "With r²SCAN, VASP also relaxed the states that are stable or nearly so in a larger supercell, of 160 atoms whose images lie 13.2 Å apart, and corrected them likewise. That changed their energies by −0.01 eV at 0 and −0.05 eV at −1. DD-RSH-CAM wasn't run in that cell, and its energies at those charges are given the same changes. Any other charge takes the change of the nearest one that was repeated without a trapped carrier. Where its own hole is spread and not trapped, that state takes the change of the one without it.", "As the Fermi level rises through the gap, the defect's charge goes from +1 to 0, then −1. (+1/0) lies 1.09 eV above the valence-band top and 7.04 eV below the conduction-band bottom. (0/−1) lies 1.83 eV above the valence-band top and 6.30 eV below the conduction-band bottom.", "Counting from the valence-band top, the study from r²SCAN's energies, in HSE06's gap of 6.6 eV, has (0/−1) at 1.42 eV. That puts (0/−1) 5.19 eV below HSE06's conduction-band bottom. That study's energy at a charge of 0 isn't plain r²SCAN's, whose self-interaction tends to spread a carrier. The trapped hole's energy is taken from its orbital, as calculated in the same structure without that carrier.", "At a charge of −1, it has 1 O at 1.71 Å and 3 N at 1.83 Å, where Si had 1 O at 1.61 Å and 3 N at 1.72 Å. At a charge of 0, with one unpaired electron and 76% of the atoms' spin on one N, it has 1 O at 1.68 Å and 3 N at 1.79 to 1.94 Å, where Si had 1 O at 1.61 Å and 3 N at 1.72 Å. At a charge of +1, with two unpaired electrons and 75% of the atoms' spin on two N, it has 1 O at 1.65 Å and 3 N at 1.77 to 1.91 Å, where Si had 1 O at 1.61 Å and 3 N at 1.72 Å.", "The defect's own relaxation in DD-RSH-CAM gained 0.87 eV at +1, 0.03 eV at 0 and 0.01 eV at −1. With self-interaction taken out, the study in r²SCAN traps a hole 1.42 eV from the valence-band top, at a charge of 0. Methods can differ by half an eV or more on such a carrier, even on one structure.", "At a charge of 0 the defect can capture an electron from the conduction-band bottom, which frees 6.30 eV. The atoms then move, by 1.3 amu^½ Å in mass-weighted distance, and give 1.28 eV to phonons, so the emission peaks at 5.02 eV. Of that relaxation, 0.30 eV is the correction for the cell's size, mostly for the ions' polarisation beyond it. The motion and its forces are only those within the cell. By the forces that set off that motion, the phonons' mean energy is 97 meV, and so the Huang–Rhys factor is 13. That makes the band 0.83 eV wide at half its height in the cold, and 0.85 eV at 300 K. The two states' parabolas cross 4.9 eV up, which is the classical barrier to capture without light. Any error in DD-RSH-CAM's gap passes into these energies. Stiff modes rule the phonons' mean energy, so the Huang–Rhys factor is a lower bound. This hybrid's light, as it's calculated here, wasn't checked against measurement.", "No starting structure put a second hole into the first one's distortion, so a state with two may lie lower than any here, which would deepen its level or add one.", "In our tests on oxides of Zn, Cd or main-group metals, DD-RSH-CAM's gap was usually wider than the measured one, in nine of them by 0.7 eV on average. So this gap may be too wide, and levels may lie nearer one edge or both than is given.", "The search can miss holes that are trapped on separate anions, and the hybrid was given a further start for them only where its notes say so, on one choice of atoms. So a state with several holes may lie lower than any here, by some tenths of an eV or more, which would move or add levels on the valence band's side."]}, "run_times": ["HSE06 single point, with a search for lower states, in our DFT code, 2 runs (80 atoms): 9 to 14 s each on one H200.", "HSE06 relaxation, with a search for lower states, in our DFT code, 5 runs (80 atoms): 10 to 27 s each on one H200.", "HSE06 band edges of the host in our DFT code (10 atoms): 11 s on 16 vCPUs (AMD EPYC).", "HSE06 relaxation of the host's own cell in our DFT code (10 atoms): 100 s on 8 vCPUs (Intel Xeon).", "HSE06 band edges of the host in our DFT code (10 atoms): 27 s on 8 vCPUs (Intel Xeon).", "DD-RSH-CAM single point, with a search for lower states, in our DFT code, 2 runs (80 atoms): 11 to 16 s each on one H200.", "DD-RSH-CAM relaxation, with a search for lower states, in our DFT code, 5 runs (80 atoms): 15 to 35 s each on one H200.", "DD-RSH-CAM band edges of the host in our DFT code (10 atoms): 16 s on 16 vCPUs (AMD EPYC).", "DD-RSH-CAM relaxation of the host's own cell in our DFT code (10 atoms): 52 s on 8 vCPUs (AMD EPYC).", "DD-RSH-CAM band edges of the host in our DFT code (10 atoms): 79 s on 8 vCPUs (Intel Xeon).", "HSE06 single point of a reference in our DFT code, 2 runs (1 to 2 atoms): 11 s each on 8 vCPUs (AMD EPYC).", "r²SCAN single point, with a search for lower states, in our DFT code, 3 runs (80 atoms): 29 to 35 s each on 8 vCPUs (AMD EPYC).", "r²SCAN single point of a reference in our DFT code, 2 runs (1 to 2 atoms): 3 s each on 8 vCPUs (AMD EPYC)."]}